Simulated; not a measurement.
{"formula": "Ca4N2S", "space_group": "Cmcm", "property": "Seebeck coefficient against doping and temperature", "of": {"carriers": "holes"}, "method": {"name": "Boltzmann equation at a constant relaxation time, on HSE06's bands with spin–orbit coupling, as our own script fitted them to its levels and r²SCAN's", "program": "The DFT code and BoltzTraP2 26.3.1", "known_error": "In our only tests with gaps over 1 eV in r²SCAN, on three oxides and TiCoSb, whose gaps reach 2.2 eV, it fell short of all 14 measured coefficients, typically by a third. Our checks add no k-points between the lines that a note describes, so a value can occasionally be off by several times what they show, above all where many bands cross near an edge, as in a supercell."}, "notes": ["Each mass is that of one parabolic band with as many holes and the same conductivity or Seebeck coefficient.", "While one sign of carrier conducts, the coefficient depends on how the relaxation time changes with energy, and not on its length. The second set of values has scattering in proportion to the density of states, which in doped crystals missed measurements by more, nearly always falling short, and sometimes had the wrong sign.", "The highest power factor is sought among the dopings of 10¹⁷ to 10²¹ per cm³ that give the coefficient the carriers' own sign, and leave the Fermi level within 0.5 eV of the gap.", "Doping only moves the Fermi level in the static crystal's bands, which is crude at 10²¹ per cm³. Phonon drag and polarons are left out, and whether the crystal can be so doped or so heated isn't calculated.", "The remaining notes are on the crystal's structure and ground state.", "The gap in r²SCAN is typically 20 to 30% too narrow, by our tests."], "caution": "Some of these results are doubtful; see the notes after them.", "values": {"net_doping_per_cm3": [1e+18, 1e+19, 1e+20, 1e+21], "seebeck_coefficient_microvolt_per_K": {"300 K": [598, 401, 211, 68], "600 K": [689, 491, 296, 118], "900 K": [742, 544, 347, 161]}, "seebeck_coefficient_with_scattering_by_density_of_states_microvolt_per_K": {"300 K": [541, 344, 157, 36], "600 K": [630, 432, 237, 67], "900 K": [682, 484, 287, 101]}, "seebeck_coefficient_by_axis_microvolt_per_K": {"a": {"300 K": [601, 404, 214, 71], "600 K": [691, 493, 297, 116], "900 K": [738, 539, 342, 151]}, "b": {"300 K": [592, 394, 205, 60], "600 K": [700, 502, 309, 157], "900 K": [782, 584, 389, 214]}, "c": {"300 K": [574, 376, 183, null], "600 K": [647, 449, null, null], "900 K": [734, 536, 341, null]}}, "conductivity_over_relaxation_time_1e18_per_ohm_m_s": {"300 K": [0.021, 0.21, 2.0, 16], "600 K": [0.017, 0.17, 1.7, 14], "900 K": [0.013, 0.13, 1.3, 11]}, "conductivity_over_relaxation_time_by_axis_1e18_per_ohm_m_s": {"a": {"300 K": [0.051, 0.51, 5.0, 42], "600 K": [0.043, 0.43, 4.2, 35], "900 K": [0.033, 0.33, 3.2, 27]}, "b": {"300 K": [0.0063, 0.062, 0.6, 4.3], "600 K": [0.0051, 0.051, 0.5, 4.2], "900 K": [0.0044, 0.044, 0.44, 4.1]}, "c": {"300 K": [0.0048, 0.048, 0.45, null], "600 K": [0.003, 0.03, null, null], "900 K": [0.002, 0.02, 0.19, 1.4]}}, "undoped_seebeck_coefficient_microvolt_per_K": {"900 K": -593}, "undoped_seebeck_coefficient_with_scattering_by_density_of_states_microvolt_per_K": {"900 K": -1026}, "undoped_seebeck_coefficient_by_axis_microvolt_per_K": {"a": {"900 K": -133}, "b": {"900 K": -951}, "c": {"900 K": -1017}}, "undoped_conductivity_over_relaxation_time_1e18_per_ohm_m_s": {"900 K": 4.7e-05}, "undoped_conductivity_over_relaxation_time_by_axis_1e18_per_ohm_m_s": {"a": {"900 K": 6.4e-05}, "b": {"900 K": 4.3e-05}, "c": {"900 K": 3.3e-05}}, "undoped_carriers_of_each_sign_per_cm3": {"900 K": 790000000000000.0}, "fermi_level_below_the_valence_band_top_eV": {"300 K": [-0.11, -0.05, 0.01, 0.14], "600 K": [-0.29, -0.17, -0.05, 0.11], "900 K": [-0.5, -0.32, -0.14, 0.07]}, "conductivity_mass_in_electron_masses": {"300 K": [1.4, 1.4, 1.4, 1.7], "600 K": [1.7, 1.7, 1.7, 2.0], "900 K": [2.1, 2.1, 2.2, 2.6]}, "seebeck_mass_in_electron_masses": {"300 K": [2.2, 2.3, 2.3, 2.3], "600 K": [2.3, 2.3, 2.3, 2.2], "900 K": [2.3, 2.3, 2.3, 2.3]}, "highest_power_factor_over_relaxation_time_1e10_W_per_m_K2_s": {"300 K": 10, "600 K": 21, "900 K": 29}, "doping_at_that_power_factor_per_cm3": {"300 K": 3e+20, "600 K": 5e+20, "900 K": 8e+20}, "seebeck_coefficient_at_that_power_factor_microvolt_per_K": {"300 K": 140, "600 K": 168, "900 K": 178}, "gap_of_these_bands_eV": 1.9}, "structure": {"cell": {"a": 3.667, "b": 12.106, "c": 11.931}, "sites": [["Ca", "4a", 0, 0, 0], ["Ca", "4c", 0, 0.4439, 0.25], ["Ca", "8f", 0, 0.2642, 0.604], ["N", "8f", 0, 0.3639, 0.069], ["S", "4c", 0, 0.1111, 0.25]], "relaxed_in": "r²SCAN", "starting_structure": "a calculated one from the Alexandria database"}, "ground_state": {"method": "r²SCAN", "program": "dft", "energy_above_hull_meV_per_atom": 17, "magnetic_order": "none"}, "notes_on_the_results": {"notes": ["The bands are r²SCAN's, corrected by a fit to HSE06's own levels at 44 k-points. Near the edges the fit misses a point that is left out of it by about 4 meV, on average.", "The bands have a gap of 1.90 eV, against a gap of 1.37 eV in r²SCAN with spin–orbit coupling.", "Within 0.3 eV of their top, the valence bands have maxima at the zone-boundary point k = (0, 1, 0) (one valley), at the zone-boundary point k = (0, 1, 0.5) (one valley, 0.05 eV lower), at the zone-boundary point k = (0, 1, 0) (one valley, 0.26 eV lower) and at the zone-boundary point k = (0, 1, 0.5) (one valley, 0.27 eV lower). Here k is in the reciprocal axes of the conventional cell. Valleys with a barrier of under 15 meV between them count as one. Where two bands cross, the interpolation can make the crossing look like a valley.", "The sums count the calculated bands' states within 1.2 eV of the band edges, with BoltzTraP2's limit on the Fermi function's argument (fd._FD_XMAX) set to 60. For the second set, our script finds the mean squared velocity at each energy in bins of 0.005 meV, on up to eight randomly shifted k-meshes.", "BoltzTraP2 interpolated the bands from 216 k-points that symmetry leaves distinct, and misses further points near the edges by about 1 meV. The crystal's lattice planes lie up to 11.9 Å apart, so each k-point near a band edge was put on a line of 12 across the zone, at right angles to those planes. As a check, the sums were repeated with lines of half as many, and with a Fourier series that is smoother from one line to the next, each time with other random shifts. That changes the given tables of Seebeck coefficients and conductivities by 5% or less, with a coefficient's size taken as at least 86 μV/K and at most 500. Any that it changes by over 5%, or doesn't give, is null, as is an axis's coefficient wherever its conductivity is. So is any mass or power factor that rests on one, or itself changes by over 10%, or whose best doping isn't settled.", "The undoped values hang on the gap, and the coefficient above all on the assumption that electrons and holes have the same relaxation time. At 900 K they hold only for a perfect crystal, since a real one's defects can outnumber so few carriers. At 300 and 600 K so few carriers cross the gap that they aren't given.", "The values without an axis are for grains of all orientations side by side. It can conduct under 5% as well along c as it does at best, so the coefficient there is of little use."]}, "run_times": {"this_property": ["r²SCAN+SOC single point with band energies, 5 runs (14 atoms, 48 k-points): from 14 s (bands at 4 k-points) to 34 s (bands at 74 k-points) on 16 vCPUs (Intel Xeon), summing to 1.7 min.", "Gaussian-process model of a hybrid's correction to the bands, 3 runs: 1 s each on 4 vCPUs (AMD EPYC), summing to 3 s.", "HSE06+SOC single point with band energies, 2 runs (14 atoms, 12 k-points, light settings): 1.9 min (bands at 21 k-points) and 2.3 min (bands at 17 k-points) on 16 vCPUs (Intel Xeon).", "r²SCAN+SOC single point with band energies, 2 runs (14 atoms, 48 k-points): 37 s (bands at 67 k-points) and 44 s (bands at 68 k-points) on 16 vCPUs (Intel Xeon).", "BoltzTraP2, band interpolation and Boltzmann transport, 3 runs (14 atoms, 12 bands): from 11 s (126 irreducible k-points) to 17 s (216 irreducible k-points) on 4 vCPUs (AMD EPYC), summing to 40 s.", "BoltzTraP2, band interpolation and search for valleys (14 atoms, 12 bands, 87 irreducible k-points): 3 s on 4 vCPUs (AMD EPYC).", "Together these used 2.0 vCPU-hours."]}}